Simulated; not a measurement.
{"formula": "NaCoNbSe3", "space_group": "P2_1/m", "property": "Bader charges", "method": {"name": "r²SCAN, with Bader's analysis of the density", "program": "our DFT code", "known_error": "In our tests on over 100 crystals, our DFT code's and VASP's mean charges of an element differed by 0.01 e in the median, and by about 0.3 e at most, in perchlorates, where our DFT code's match a calculation with all the electrons."}, "notes": ["Sites are numbered by element in the order of the structure's list, and are given only where an element's atoms differ by 0.05 e or more.", "A Bader charge is not an oxidation state: in a salt it's usually smaller, and in an alloy it also counts how the atoms share the space.", "Our own script averages the atoms' charges, and gives any maximum of the density on a bond between two like atoms of a non-metal or metalloid to those atoms.", "The remaining notes are on the crystal's structure and ground state.", "r²SCAN's large moments can open a gap in a chalcogenide or pnictide of Fe, Co or Ni that is really a metal, as FeSe is, though a real gap may also be over twice as wide.", "r²SCAN can choose the wrong magnetic order, or give one to a crystal that really has none.", "r²SCAN puts the magnetic metals Cr, Fe and Co too low in energy beside many of their compounds, so this crystal's energy above the hull may be too high."], "structure": {"cell": {"a": 7.792, "b": 3.637, "c": 9.474, "beta": 110.8}, "sites": [["Na", "2e", 0.2379, 0.25, 0.2176], ["Co", "2e", 0.4156, 0.25, 0.8953], ["Nb", "2e", 0.7936, 0.25, 0.3193], ["Se", "2e", 0.4262, 0.25, 0.6496], ["Se", "2e", 0.7481, 0.25, 0.0396], ["Se", "2e", 0.937, 0.25, 0.6298]], "relaxed_in": "r²SCAN", "starting_structure": "a calculated one from the Alexandria database"}, "values": {"mean_charges_e": {"Na": 0.87, "Co": 0.35, "Nb": 1.61, "Se": -0.94}, "charges_of_unlike_sites_e": {"Se1": -0.89, "Se2": -0.89, "Se3": -1.04}, "mean_basin_volumes_Å3": {"Na": 9.8, "Co": 12.5, "Nb": 13.6, "Se": 29.9}}, "ground_state": {"method": "r²SCAN", "program": "our DFT code", "energy_above_hull_meV_per_atom": 17, "magnetic_order": "antiferromagnetic"}, "run_times": {"this_property": ["Our DFT code, r²SCAN single point with Bader charges (24 atoms, 256 k-points, spin-polarised): 7.3 min on 16 vCPUs (Intel Xeon)."]}}